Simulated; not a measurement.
{"formula": "Bi2CuNbO6", "space_group": "P2_1/c", "property": "orbital make-up of the electronic states", "method": {"name": "r²SCAN, with Löwdin's projections of the states", "program": "our DFT code", "known_error": "In our tests on 61 crystals, our DFT code and VASP agreed within 0.05 eV on a centre and 1 point on a share nine times in ten, but another choice of orbitals often changes a share by 10 to 60% of itself, and typically moves a centre by 0.1 eV, or by 0.3 for an early metal's d and 0.7 for a metal's p."}, "notes": ["Our DFT code projects the states on free atoms' orbitals, made orthogonal by Löwdin's method, and our own script averages over energy, so counts and shares are approximate.", "A shell's centre is the mean energy of the middle 80% of its filled states, over all its element's atoms, and its marks are the means around their 10% and 90% points. Its count includes its share of the bonds, so a formally empty shell has one too.", "What a shell has below the lowest energy that is counted, as in the 2s bands of N, O and F, is left out, so its count can be short.", "Energies are from the valence-band top, and states are counted down to −12 eV, or −17 for Bi 6s. A shell may have gaps between its marks, so its centre is a mean and needn't be a level. Weight in a distant band can pull a mark far out, and the centre too.", "The shares of the highest filled and the lowest empty state are means over any states that are degenerate with them. Those within 0.3 eV can differ, since a flatter band nearby can outweigh that state.", "The rest of the states lies in shells that aren't named, such as most elements' outer s, or in no orbital, as between the atoms. Most metals' empty p shells aren't projected on, so their neighbours' counts and shares take in part of that weight.", "These states are calculated without spin–orbit coupling, which would split Bi 6p.", "The remaining notes are on the crystal's structure and ground state.", "r²SCAN binds monovalent Cu in oxides too weakly against divalent Cu and the metal, by about 0.1 eV for each Cu atom in our test against measurement. So it makes Cu₂O unstable against CuO and Cu, though the real one is stable.", "r²SCAN puts Cu's and Ag's filled d levels too high, so such a compound's gap is typically 0.8 to 1.5 eV too narrow, and can close.", "With spin–orbit coupling a gap in r²SCAN is usually too narrow, so it needn't be nearer the real one than the gap without."], "values": {"filled_shells": {"Bi 6s": {"electrons_per_atom": 1.7, "centre_eV": -9.49, "lower_mark_eV": -11.3, "upper_mark_eV": -2.2}, "Bi 6p": {"electrons_per_atom": 1.3, "centre_eV": -5.28, "lower_mark_eV": -6.7, "upper_mark_eV": -2.7}, "Cu 3d": {"electrons_per_atom": 9.6, "centre_eV": -1.19, "lower_mark_eV": -3.3, "upper_mark_eV": -0.4}, "Nb 4d": {"electrons_per_atom": 2.5, "centre_eV": -5.34, "lower_mark_eV": -7.2, "upper_mark_eV": -2.3}, "O 2p": {"electrons_per_atom": 5.0, "centre_eV": -4.2, "lower_mark_eV": -6.6, "upper_mark_eV": -2.2}}, "shares_within_0.3_eV_of_the_valence_band_top_percent": {"Cu 3d": 66, "O 2p": 20, "Nb 4d": 2, "Bi 6s": 1, "Bi 6p": 1, "the rest": 9}, "shares_within_0.3_eV_of_the_conduction_band_bottom_percent": {"Nb 4d": 46, "Bi 6p": 26, "O 2p": 9, "Cu 3d": 5, "Bi 6s": 1, "the rest": 14}, "shares_of_the_highest_filled_state_percent": {"Cu 3d": 60, "O 2p": 28, "Bi 6s": 3, "the rest": 8}, "shares_of_the_lowest_empty_state_percent": {"Nb 4d": 36, "Bi 6p": 27, "Cu 3d": 10, "O 2p": 6, "Bi 6s": 1, "the rest": 21}}, "structure": {"cell": {"a": 5.682, "b": 4.978, "c": 11.25, "beta": 118.81}, "sites": [["Bi", "4e", 0.2034, 0.0383, 0.7064], ["Cu", "2a", 0, 0, 0], ["Nb", "2d", 0.5, 0, 0.5], ["O", "4e", 0.171, 0.2192, 0.4557], ["O", "4e", 0.2609, 0.7296, 0.847], ["O", "4e", 0.4231, 0.7133, 0.1315]], "relaxed_in": "r²SCAN", "starting_structure": "a calculated one from the Alexandria database"}, "ground_state": {"method": "r²SCAN", "program": "our DFT code", "energy_above_hull_meV_per_atom": 98, "magnetic_order": "none"}, "run_times": {"this_property": ["Our DFT code, r²SCAN single point with density of states (20 atoms, 75 k-points, 660-point k-mesh for the density of states): 39 s on 16 vCPUs (AMD EPYC)."]}}